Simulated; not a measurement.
{"formula": "Ca2Ru2BP2", "space_group": "C2/m", "property": "Bader charges", "method": {"name": "r²SCAN, with Bader's analysis of the density", "program": "our DFT code", "known_error": "In our tests on over 100 crystals, our DFT code's and VASP's mean charges of an element differed by 0.01 e in the median, and by about 0.3 e at most, in perchlorates, where our DFT code's match a calculation with all the electrons."}, "notes": ["A Bader charge is not an oxidation state: in a salt it's usually smaller, and in an alloy it also counts how the atoms share the space.", "Our own script averages the atoms' charges, and gives any maximum of the density on a bond between two like atoms of a non-metal or metalloid to those atoms.", "Electrons between the atoms, as in an electride, count as an atom's unless the density has a maximum there."], "structure": {"cell": {"a": 11.123, "b": 4.001, "c": 6.9, "beta": 125.93}, "sites": [["Ca", "4i", 0.435, 0, 0.6833], ["Ru", "4i", 0.1982, 0, 0.0821], ["B", "2a", 0, 0, 0], ["P", "4i", 0.1869, 0, 0.7328]], "relaxed_in": "r²SCAN", "starting_structure": "a calculated one from the Alexandria database"}, "values": {"mean_charges_e": {"Ca": 1.43, "Ru": -0.45, "B": -0.29, "P": -0.84}, "mean_basin_volumes_Å3": {"Ca": 13.5, "Ru": 19.4, "B": 12.8, "P": 22.8}}, "ground_state": {"method": "r²SCAN", "program": "our DFT code", "energy_above_hull_meV_per_atom": 53, "magnetic_order": "none"}, "run_times": {"this_property": ["Our DFT code, r²SCAN single point with Bader charges (7 atoms, 672 k-points): 28 s on 4 vCPUs (AMD EPYC)."]}}